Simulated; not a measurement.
{"material": "Rh(001) on O-ended PtCoO₂(0001) (delafossite structure)", "family": "metal films on metallic oxides", "design": {"metal": "Rh(001)", "substrate": "PtCoO2(0001):O"}, "interface": "Rh(001) on O-ended PtCoO₂(0001) (delafossite structure)", "metal_structure": "fcc", "model": "A clean film on a clean face, at 0 K. It is strained to a common cell with at least six of its atoms to a layer, and never to a smaller one or a multiple of that, even where the two lattices match, so it usually meets the face at many different sites. The work of adhesion is the work to part them, or twice the metal's surface energy if that is less. The contact angle follows from it by the Young–Dupré equation.", "method": "r²SCAN+rVV10 with PAW at 450 eV, in the DFT code. The learned potential PET-MAD searched for the face's reconstruction and the film's placing, and DFT relaxed the lowest that it found, with the ceramic's lower half held and the film's outer layers rigid. There is no dipole correction. Each material's crystal and surface energy, and an insulator's band edges, were calculated once beforehand, and aren't among this design's timed runs.", "check_against_measurements": {"summary": "No measurement of wetting was found for these crystals, so the values are unchecked. On insulating oxides and halides, the same method's changes were 0.73 J/m² off, against 0.84 for predicting none.", "properties": {}}, "warnings": ["This face's ending names its highest atoms, or an ionic crystal's highest cation, which needn't make up its whole outer plane."], "caution": "Some of these results are doubtful; see the notes after them.", "work_of_adhesion_J_per_m2": 3.11, "work_to_part_J_per_m2": 3.11, "work_to_part_before_sides_relax_J_per_m2": 3.45, "work_to_part_by_PET_MAD_J_per_m2": 2.12, "given_back_as_sides_relax_J_per_m2": {"film": 0.08, "ceramic": 0.26}, "contact_angle_degrees": 89, "metal_surface_energy_J_per_m2": 3.08, "ceramic_surface_energy_mean_of_both_faces_J_per_m2": 2.87, "first_layer_above_highest_ceramic_atom_angstrom": 1.93, "first_layer_to_nearest_ceramic_atom": {"Rh–Pt": {"least_angstrom": 5.86, "mean_angstrom": 5.98, "film_atoms": 11, "film_atoms_near_the_least": 11, "near_means_within_angstrom": 0.35}, "Rh–O": {"least_angstrom": 2.01, "mean_angstrom": 2.12, "film_atoms": 11, "film_atoms_near_the_least": 11, "near_means_within_angstrom": 0.35}, "Rh–Co": {"least_angstrom": 2.93, "mean_angstrom": 3.12, "film_atoms": 11, "film_atoms_near_the_least": 10, "near_means_within_angstrom": 0.35}}, "in_the_top_angstrom_of_a_cell_of_the_bare_face": "1 O and 1 Co", "area_angstrom2": 82.1, "film_principal_strains": [0.0495, -0.0084], "angle_as_laid_between_film_shortest_in_plane_bond_and_face_shortest_repeat_degrees": 13.9, "k_mesh": [3, 3, 1], "crystals": ["PtCoO₂ is indexed in R-3m, with a = 2.811 Å, c = 17.763 Å, as DFT relaxed it. It started from the Materials Project's entry mp-19210, which PET-MAD relaxed first."], "structure_relaxed_by_PET_MAD": {"cell_angstrom": [[-8.434, 0.0, 0.0], [2.811, -9.739, 0.0], [0.0, 0.0, 28.463]], "elements": ["Pt", "Pt", "Pt", "Pt", "Pt", "Pt", "Pt", "Pt", "Pt", "Pt", "Pt", "Pt", "O", "O", "O", "O", "O", "O", "O", "O", "O", "O", "O", "O", "Co", "Co", "Co", "Co", "Co", "Co", "Co", "Co", "Co", "Co", "Co", "Co", "O", "O", "O", "O", "O", "O", "O", "O", "O", "O", "O", "O", "Pt", "Pt", "Pt", "Pt", "Pt", "Pt", "Pt", "Pt", "Pt", "Pt", "Pt", "Pt", "O", "O", "O", "O", "O", "O", "O", "O", "O", "O", "O", "O", "Co", "Co", "Co", "Co", "Co", "Co", "Co", "Co", "Co", "Co", "Co", "Co", "O", "O", "O", "O", "O", "O", "O", "O", "O", "O", "O", "O", "Rh", "Rh", "Rh", "Rh", "Rh", "Rh", "Rh", "Rh", "Rh", "Rh", "Rh", "Rh", "Rh", "Rh", "Rh", "Rh", "Rh", "Rh", "Rh", "Rh", "Rh", "Rh", "Rh", "Rh", "Rh", "Rh", "Rh", "Rh", "Rh", "Rh", "Rh", "Rh", "Rh", "Rh", "Rh", "Rh", "Rh", "Rh", "Rh", "Rh", "Rh", "Rh", "Rh", "Rh"], "positions_angstrom": [[-2.809, -6.499, 5.5], [-4.215, -4.064, 5.5], [-5.621, -1.63, 5.5], [0.002, -6.499, 5.5], [-1.404, -4.064, 5.5], [-2.809, -1.63, 5.5], [-1.404, -8.934, 5.5], [-5.621, -6.499, 5.5], [-7.026, -4.064, 5.5], [0.002, -1.63, 5.5], [1.408, -8.934, 5.5], [-4.215, -8.934, 5.5], [-2.811, -6.492, 7.541], [-4.216, -4.057, 7.541], [-5.622, -1.623, 7.541], [0.001, -6.492, 7.541], [-1.405, -4.057, 7.541], [-2.811, -1.623, 7.541], [-1.405, -8.927, 7.541], [-5.622, -6.492, 7.541], [-7.028, -4.057, 7.541], [0.001, -1.623, 7.541], [1.406, -8.927, 7.541], [-4.216, -8.927, 7.541], [-4.216, -7.304, 8.509], [-5.622, -4.869, 8.509], [-7.028, -2.434, 8.509], [-1.405, -7.304, 8.509], [-2.811, -4.869, 8.509], [-4.216, -2.434, 8.509], [-2.811, -9.738, 8.509], [1.406, -7.304, 8.509], [0.001, -4.869, 8.509], [-1.405, -2.434, 8.509], [0.001, -9.738, 8.509], [-5.622, -9.738, 8.509], [-4.217, -5.681, 9.483], [-5.623, -3.246, 9.483], [-7.028, -0.812, 9.483], [-1.406, -5.681, 9.483], [-2.811, -3.246, 9.483], [-4.217, -0.812, 9.483], [-2.811, -8.116, 9.483], [1.406, -5.681, 9.483], [0.0, -3.246, 9.483], [-1.406, -0.812, 9.483], [0.0, -8.116, 9.483], [-5.623, -8.116, 9.483], [-4.201, -5.673, 11.49], [-5.62, -3.25, 11.488], [-7.047, -0.816, 11.488], [-1.395, -5.684, 11.487], [-2.805, -3.241, 11.489], [-4.235, -0.816, 11.484], [-2.821, -8.118, 11.485], [1.421, -5.684, 11.487], [0.001, -3.251, 11.489], [-1.416, -0.806, 11.487], [-0.008, -8.119, 11.482], [-5.624, -8.106, 11.486], [-4.175, -5.658, 13.493], [-5.612, -3.248, 13.486], [-7.07, -0.819, 13.484], [-1.379, -5.688, 13.482], [-2.792, -3.228, 13.488], [-4.255, -0.813, 13.477], [-2.83, -8.121, 13.477], [1.446, -5.684, 13.484], [0.004, -3.253, 13.487], [-1.426, -0.793, 13.48], [-0.013, -8.118, 13.471], [-5.619, -8.088, 13.481], [-2.78, -6.502, 14.452], [-4.19, -4.034, 14.462], [-5.66, -1.625, 14.449], [0.028, -6.507, 14.446], [-1.392, -4.063, 14.457], [-2.834, -1.592, 14.449], [-1.43, -8.932, 14.438], [-5.581, -6.474, 14.465], [-7.016, -4.066, 14.453], [-0.036, -1.624, 14.458], [1.395, -8.903, 14.443], [-4.238, -8.929, 14.448], [-4.145, -7.328, 15.452], [-5.574, -4.812, 15.447], [-7.089, -2.473, 15.441], [-1.361, -7.35, 15.438], [-2.767, -4.878, 15.428], [-4.236, -2.357, 15.436], [-2.893, -9.773, 15.444], [1.471, -7.277, 15.44], [0.024, -4.918, 15.43], [-1.449, -2.422, 15.423], [-0.027, -9.676, 15.434], [-5.677, -9.727, 15.433], [-0.657, -8.526, 17.298], [-4.216, -1.616, 17.37], [-1.632, -2.344, 17.411], [-2.518, -4.948, 17.412], [-3.308, -7.564, 17.379], [-3.83, -10.212, 17.378], [-5.099, -4.222, 17.387], [-5.912, -6.837, 17.36], [2.001, -9.488, 17.366], [-7.488, -3.066, 17.394], [0.075, -5.681, 17.358], [0.957, -7.612, 19.19], [0.229, -10.238, 19.135], [0.027, -1.39, 19.209], [-0.785, -4.06, 19.209], [-1.557, -6.78, 19.138], [-2.289, -9.39, 19.204], [-3.36, -3.231, 19.215], [-4.174, -5.893, 19.208], [-4.889, -8.507, 19.232], [-5.872, -2.319, 19.249], [-6.708, -4.964, 19.243], [-0.666, -8.51, 21.069], [-4.244, -1.428, 21.069], [-1.688, -2.313, 21.069], [-2.455, -4.969, 21.069], [-3.222, -7.625, 21.069], [-3.989, -10.281, 21.069], [-5.011, -4.084, 21.069], [-5.778, -6.74, 21.069], [1.89, -9.396, 21.069], [-7.567, -3.198, 21.069], [0.1, -5.854, 21.069], [0.995, -7.625, 22.963], [0.228, -10.281, 22.963], [-0.027, -1.428, 22.963], [-0.794, -4.084, 22.963], [-1.561, -6.74, 22.963], [-2.328, -9.396, 22.963], [-3.35, -3.198, 22.963], [-4.117, -5.854, 22.963], [-4.883, -8.51, 22.963], [-5.906, -2.313, 22.963], [-6.672, -4.969, 22.963]]}, "structure_relaxed_by_DFT": {"cell_angstrom": [[-8.434, 0.0, 0.0], [2.811, -9.739, 0.0], [0.0, 0.0, 28.463]], "elements": ["Pt", "Pt", "Pt", "Pt", "Pt", "Pt", "Pt", "Pt", "Pt", "Pt", "Pt", "Pt", "O", "O", "O", "O", "O", "O", "O", "O", "O", "O", "O", "O", "Co", "Co", "Co", "Co", "Co", "Co", "Co", "Co", "Co", "Co", "Co", "Co", "O", "O", "O", "O", "O", "O", "O", "O", "O", "O", "O", "O", "Pt", "Pt", "Pt", "Pt", "Pt", "Pt", "Pt", "Pt", "Pt", "Pt", "Pt", "Pt", "O", "O", "O", "O", "O", "O", "O", "O", "O", "O", "O", "O", "Co", "Co", "Co", "Co", "Co", "Co", "Co", "Co", "Co", "Co", "Co", "Co", "O", "O", "O", "O", "O", "O", "O", "O", "O", "O", "O", "O", "Rh", "Rh", "Rh", "Rh", "Rh", "Rh", "Rh", "Rh", "Rh", "Rh", "Rh", "Rh", "Rh", "Rh", "Rh", "Rh", "Rh", "Rh", "Rh", "Rh", "Rh", "Rh", "Rh", "Rh", "Rh", "Rh", "Rh", "Rh", "Rh", "Rh", "Rh", "Rh", "Rh", "Rh", "Rh", "Rh", "Rh", "Rh", "Rh", "Rh", "Rh", "Rh", "Rh", "Rh"], "positions_angstrom": [[-2.809, -6.499, 5.5], [-4.215, -4.064, 5.5], [-5.621, -1.63, 5.5], [0.002, -6.499, 5.5], [-1.404, -4.064, 5.5], [-2.809, -1.63, 5.5], [-1.404, -8.934, 5.5], [-5.621, -6.499, 5.5], [-7.026, -4.064, 5.5], [0.002, -1.63, 5.5], [1.408, -8.934, 5.5], [-4.215, -8.934, 5.5], [-2.811, -6.492, 7.541], [-4.216, -4.057, 7.541], [-5.622, -1.623, 7.541], [0.001, -6.492, 7.541], [-1.405, -4.057, 7.541], [-2.811, -1.623, 7.541], [-1.405, -8.927, 7.541], [-5.622, -6.492, 7.541], [-7.028, -4.057, 7.541], [0.001, -1.623, 7.541], [1.406, -8.927, 7.541], [-4.216, -8.927, 7.541], [-4.216, -7.304, 8.509], [-5.622, -4.869, 8.509], [-7.028, -2.434, 8.509], [-1.405, -7.304, 8.509], [-2.811, -4.869, 8.509], [-4.216, -2.434, 8.509], [-2.811, -9.738, 8.509], [1.406, -7.304, 8.509], [0.001, -4.869, 8.509], [-1.405, -2.434, 8.509], [0.001, -9.738, 8.509], [-5.622, -9.738, 8.509], [-4.217, -5.681, 9.483], [-5.623, -3.246, 9.483], [-7.028, -0.812, 9.483], [-1.406, -5.681, 9.483], [-2.811, -3.246, 9.483], [-4.217, -0.812, 9.483], [-2.811, -8.116, 9.483], [1.406, -5.681, 9.483], [0.0, -3.246, 9.483], [-1.406, -0.812, 9.483], [0.0, -8.116, 9.483], [-5.623, -8.116, 9.483], [-4.195, -5.672, 11.48], [-5.617, -3.246, 11.479], [-7.042, -0.814, 11.478], [-1.391, -5.684, 11.479], [-2.802, -3.238, 11.479], [-4.229, -0.812, 11.477], [-2.815, -8.117, 11.477], [1.426, -5.681, 11.478], [0.003, -3.248, 11.479], [-1.412, -0.804, 11.478], [0.0, -8.116, 11.476], [-5.618, -8.105, 11.477], [-4.172, -5.663, 13.475], [-5.611, -3.246, 13.472], [-7.06, -0.818, 13.47], [-1.374, -5.691, 13.472], [-2.792, -3.228, 13.473], [-4.245, -0.813, 13.468], [-2.821, -8.123, 13.468], [1.446, -5.683, 13.471], [0.008, -3.252, 13.472], [-1.421, -0.793, 13.471], [-0.002, -8.117, 13.465], [-5.614, -8.094, 13.469], [-2.776, -6.503, 14.443], [-4.191, -4.039, 14.444], [-5.649, -1.624, 14.437], [0.033, -6.503, 14.438], [-1.389, -4.064, 14.444], [-2.827, -1.597, 14.442], [-1.417, -8.93, 14.426], [-5.58, -6.477, 14.441], [-7.011, -4.063, 14.441], [-0.025, -1.625, 14.444], [1.406, -8.906, 14.436], [-4.229, -8.928, 14.436], [-4.152, -7.324, 15.432], [-5.572, -4.825, 15.424], [-7.079, -2.464, 15.425], [-1.354, -7.352, 15.43], [-2.772, -4.876, 15.403], [-4.235, -2.373, 15.42], [-2.885, -9.772, 15.429], [1.483, -7.273, 15.428], [0.024, -4.909, 15.419], [-1.434, -2.428, 15.403], [-0.021, -9.678, 15.429], [-5.661, -9.733, 15.425], [-0.673, -8.518, 17.28], [-4.223, -1.574, 17.356], [-1.663, -2.337, 17.402], [-2.509, -4.961, 17.399], [-3.297, -7.573, 17.358], [-3.868, -10.23, 17.346], [-5.082, -4.173, 17.37], [-5.903, -6.81, 17.334], [1.962, -9.476, 17.352], [-7.525, -3.112, 17.379], [0.06, -5.718, 17.351], [0.971, -7.62, 19.176], [0.218, -10.254, 19.137], [0.014, -1.396, 19.185], [-0.791, -4.069, 19.19], [-1.566, -6.774, 19.14], [-2.322, -9.402, 19.185], [-3.367, -3.226, 19.194], [-4.172, -5.888, 19.188], [-4.893, -8.508, 19.211], [-5.894, -2.321, 19.221], [-6.698, -4.969, 19.219], [-0.673, -8.514, 21.04], [-4.251, -1.431, 21.04], [-1.695, -2.316, 21.04], [-2.462, -4.972, 21.04], [-3.229, -7.628, 21.04], [-3.996, -10.284, 21.04], [-5.018, -4.087, 21.04], [-5.785, -6.743, 21.04], [1.883, -9.399, 21.04], [-7.574, -3.201, 21.04], [0.094, -5.857, 21.04], [0.988, -7.628, 22.934], [0.222, -10.284, 22.934], [-0.034, -1.431, 22.934], [-0.801, -4.087, 22.934], [-1.568, -6.743, 22.934], [-2.334, -9.399, 22.934], [-3.357, -3.201, 22.934], [-4.123, -5.857, 22.934], [-4.89, -8.514, 22.934], [-5.912, -2.316, 22.934], [-6.679, -4.972, 22.934]]}, "notes_on_the_results": {"known_limit": "There is no Hubbard U, and no spin unless the metal is a magnet, so the oxide's metal ions at the cut face may be poorly described. "}, "run_times": ["search of a film's placings with PET-MAD (140 atoms): 102 s on 16 vCPUs (AMD EPYC).", "r²SCAN+rVV10 relaxation of a slab, 5 runs (44 to 140 atoms): 49 to 635 s each on 16 vCPUs (AMD EPYC)."]}